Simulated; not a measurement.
{"property": "migration barrier of a dopant or an impurity", "host": "MgO", "host_structure": "rock-salt", "guest": "Cr", "defect": "interstitial Cr", "charge": 3, "unpaired_electrons": 3, "choice_of_charge": "A rough first look in r²SCAN tried the charges +3, +2, +1 and 0. This one was taken as the lowest of those over part of the gap. It needn't be the stable one at a given Fermi level.", "definition": "The highest point of the lowest path that was found on which the guest can travel without end in at least one direction, counted from the defect's lowest form (a form is a relaxed local minimum), at a fixed charge and spin. As for diffusion in equilibrium, the path needn't pass through that form, though a guest that starts there has to get out of it first. The guest may take a host atom's site while that atom stays beside it (within 3.3 Å for the lowest form, unless the path has a lower one, and about 4.7 Å on the way, or 0.3 Å more in the larger cell). It leaves out the energy to form the defect, and any trapping at others.", "method": "Plane-wave PAW DFT in our DFT code, on the host's r²SCAN lattice, with the supercell fixed and all atoms free. Forms were relaxed from many starts and joined by climbing-image elastic bands, in r²SCAN at 420 eV, in 128 sites with one mean-value k-point. The search then went on from its low forms and hops in 250 sites with the Γ point. In all it took 114 relaxations and 73 bands in r²SCAN. r²SCAN's barrier is from single points on the deciding structures, at 520 eV with one mean-value k-point. HSE06's adds to each of those the change from r²SCAN to HSE06 in the 128-site cell, where both relaxed the forms and the bands. HSE06 had no search of its own. The number of unpaired electrons was held, and a path on which it changes could be lower. A charged cell has a uniform background, and no correction, which would nearly cancel in a barrier. There is no zero-point, thermal, spin–orbit or added dispersion term.", "known_errors": "Against measured barriers of interstitials, r²SCAN missed 13 in covalent semiconductors, mostly silicon, by 0.11 eV on average (at worst 0.75 too low); 5 of H, Li and He in TiO₂, SnO₂ and In₂O₃ by 0.42 eV on average (at worst 1.15 too low); and 10 loosely measured ones, most in nitrides, by 0.43 eV on average (at worst 1.15 too low). HSE06 did about as well. None was of a halogen or in HfO₂, ZrO₂ or Al₂O₃, and a measured barrier can include trapping or be along a harder direction. The search can miss a lower form or path. A second one, with other random starts and twice the effort, moved 3 of 97 barriers by over 0.1 eV. VASP, on the same structures, came within 0.02 eV of 18 r²SCAN barriers of closed-shell defects in hosts with a gap, on average, and 0.11 at worst.", "doubts": ["Some of these results are doubtful; see the notes after them."], "migration_barrier_eV": {"r2SCAN": 1.5, "HSE06": 1.49}, "r2SCAN_barrier_is_for_travel": "in all three dimensions", "directions": {"about": "These are r²SCAN's as relaxed, and those by extent count from form A. Directions and planes are in the conventional cell, and stand for their equivalents, which together may span more dimensions than one path does. All but the lowest had a lighter search, and so are upper bounds.", "r2SCAN_barriers_by_extent_of_travel_eV": {"in all three dimensions": 1.5}, "if_it_never_rests_on_a_host_site": {"r2SCAN_barrier_eV": 0.56, "from_a_form_whose_r2SCAN_energy_is_eV": 0.94, "which_is": "Cr between the sites. Nearest to the guest are 2 O at 1.84 Å, 4 O at 2.14 Å and 2 Mg at 2.28 Å."}}, "path": {"about": "Structures and energies here are r²SCAN's as relaxed, before the final single points, and energies count from form A. A letter stands for all of a form's copies by symmetry, and a hop may be taken either way. Up to five of the lowest forms are listed, with those on the path. Other atoms than those named may lie well off their sites.", "forms": {"A": {"r2SCAN_energy_eV": 0.0, "is": "Cr 0.3 Å from a site of Mg, with a displaced Mg atom 2.3 Å from it. Nearest to the guest are 3 O at 1.90 Å, 3 O at 2.22 Å and 1 Mg at 2.26 Å."}, "B": {"r2SCAN_energy_eV": 0.94, "is": "Cr between the sites. Nearest to the guest are 2 O at 1.84 Å, 4 O at 2.14 Å and 2 Mg at 2.28 Å."}}, "hops": [{"hop": 1, "between": ["B", "B"], "largest_moves": "Cr by 1.5 Å", "r2SCAN_energies_along_it_eV": [0.94, 1.37, 1.5, 1.47, 1.18, 0.94], "is_the_highest": true}], "a_sequence_of_hops_that_repeats": [1], "at_the_highest_saddle": "Nearest to the guest are 4 O at 1.76 to 1.87 Å.", "r2SCAN_top_of_the_lowest_path_found_that_passes_through_A_as_relaxed_eV": 1.51, "in_HSE06": "Its value is from another path than this one, which comes close in r²SCAN."}, "r2SCAN_as_relaxed_by_sites_in_the_supercell_eV": {"128": 1.56, "250": 1.5, "128, for the larger cell's form and saddle": 1.56}, "structures": {"about": "The cells are the host's r²SCAN ones. The atoms are those within 4.5 Å of the guest, in Å from it, as r²SCAN relaxed them. The saddle needn't lie beside the lowest form.", "space_group": "Fm-3m (225)", "conventional_cell_ang": [[4.204, 0.0, 0.0], [0.0, 4.204, 0.0], [0.0, 0.0, 4.204]], "supercell_ang": [[0.0, 10.511, 10.511], [10.511, 0.0, 10.511], [10.511, 10.511, 0.0]], "lowest_form": ["Cr 0.00 0.00 0.00", "O -0.15 -0.15 -1.89", "O 1.89 -0.15 0.15", "O -0.15 1.89 0.15", "O -2.21 -0.16 0.16", "O -0.16 -0.16 2.21", "O -0.16 -2.21 0.16", "Mg -1.31 -1.31 1.31", "Mg -0.17 1.99 -1.99", "Mg 1.99 1.99 0.17", "Mg 1.99 -0.17 -1.99", "Mg -0.16 1.98 2.31", "Mg 1.98 -0.16 2.31", "Mg -2.31 1.98 0.16", "Mg -2.31 -0.16 -1.98", "Mg -0.16 -2.31 -1.98", "Mg 1.98 -2.31 0.16", "O 1.92 1.92 -1.92", "O -2.27 1.91 -1.91", "O 1.91 1.91 2.27", "O 1.91 -2.27 -1.91", "Mg -2.56 0.13 2.56", "Mg 0.13 -2.56 2.56", "Mg -2.56 -2.56 -0.13", "O -2.28 1.99 2.28", "O 1.99 -2.28 2.28", "O -2.28 -2.28 -1.99", "O -2.34 -2.34 2.34", "Mg -0.17 4.08 0.17", "Mg 4.08 -0.17 0.17", "Mg -0.17 -0.17 -4.08", "Mg -4.45 -0.17 0.17", "Mg -0.17 -0.17 4.45", "Mg -0.17 -4.45 0.17", "O -0.18 4.03 -1.92", "O 1.92 4.03 0.18", "O 4.03 1.92 0.18", "O -0.18 1.92 -4.03", "O 4.03 -0.18 -1.92", "O 1.92 -0.18 -4.03"], "highest_saddle": ["Cr 0.00 0.00 0.00", "O 0.87 -0.86 -1.27", "O -1.21 -0.76 1.18", "O 0.76 1.21 1.17", "O -1.10 1.11 -1.02", "Mg 1.18 -1.18 1.59", "Mg -1.58 -1.05 -1.39", "Mg 1.06 1.58 -1.39", "Mg -1.45 1.45 1.31", "O 0.84 -2.96 1.07", "O 2.97 -0.84 1.07", "Mg 0.85 -3.01 -1.08", "Mg 3.01 -0.85 -1.08", "O -1.26 -2.93 -1.04", "O 2.94 1.27 -1.04", "Mg -1.27 -2.99 1.08", "Mg 2.99 1.27 1.08", "Mg 0.86 -0.86 -3.29", "O 0.85 -0.84 3.36", "O -1.28 -0.85 -3.25", "O 0.85 1.29 -3.25", "Mg -1.28 -0.83 3.29", "Mg 0.84 1.28 3.29", "O -3.42 -0.83 -1.04", "O 0.84 3.42 -1.04", "Mg -3.43 -0.84 1.09", "Mg 0.84 3.43 1.09", "Mg -1.26 1.26 -3.25", "O -1.28 1.28 3.25", "O -3.38 1.26 1.07", "O -1.26 3.38 1.07", "Mg -3.44 1.27 -1.04", "Mg -1.26 3.45 -1.04", "O 2.93 -2.93 -1.04", "Mg 3.02 -3.01 1.05", "O 0.83 -2.94 -3.16", "O 2.95 -0.83 -3.16", "O -1.24 -2.92 3.18", "O 2.93 1.25 3.18"]}, "notes_on_the_results": {"doubts": ["1 of the search's elastic bands or relaxations gave no result, which could hide a lower path.", "In r²SCAN a form with the displaced host atom further from the guest, or the host further rearranged, lies up to 0.8 eV below the lowest compact form. It isn't the zero here, so the barrier may be too low by that much, or the defect may break up before it travels."]}, "warnings_in_any_run_including_those_set_aside": {"cutoff_below_recommended": "The cutoff of 420 eV is below the recommended 500 eV.", "changed_orbitals": "An atom's p, d or f electrons moved to other orbitals or atoms between two SCF runs.", "changed_spin": "The magnetic moment of an atom or the cell changed by 0.7 Bohr magnetons between two SCF runs.", "neb_end_point": "The first end point is at least 0.694 eV higher than another geometry on the same side of the energy maximum, so the barrier from this end point is underestimated.", "neb_electronic_states": "The barrier may be based on energies from two different electronic states.", "barrier_in_doubt": "The barrier may be inaccurate."}, "run_times": ["a first look at one charge, with several r²SCAN relaxations side by side, in our DFT code (129 atoms): 796 s on 16 vCPUs (AMD EPYC).", "a stretch of the search, which is many r²SCAN relaxations and elastic bands, in our DFT code, 9 runs (129 to 251 atoms): 792 to 7,921 s each on 16 vCPUs (AMD EPYC).", "r²SCAN single point, in our DFT code, 4 runs (129 atoms): 24 to 103 s each on 16 vCPUs (AMD EPYC).", "r²SCAN single point, at the higher cutoff and on the finer mesh, in our DFT code, 3 runs (251 atoms): 132 to 169 s each on 16 vCPUs (AMD EPYC).", "relaxations in r²SCAN and then in HSE06, in our DFT code (129 atoms): 291 s on 16 vCPUs (AMD EPYC).", "elastic bands in r²SCAN and then in HSE06, with their ends' relaxations, in our DFT code, 2 runs (129 atoms): 1,971 to 2,598 s each on 16 vCPUs (AMD EPYC).", "HSE06 single point, in our DFT code (129 atoms): 250 s on 16 vCPUs (AMD EPYC)."]}